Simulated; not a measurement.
{"formula": "VMoPt2", "space_group": "Cmmm", "property": "plasma frequency and Fermi velocity", "method": {"name": "r²SCAN", "program": "The DFT code and BoltzTraP2 26.3.1", "known_error": "In our tests on 28 metals, its plasma frequencies missed the measured ones by 13% in the median and were mostly too high, most of all in the magnets Fe and FeSn, at 1.7 and 2.6 times the measured."}, "notes": ["BoltzTraP2 interpolated the bands from 1963 irreducible k-points. The sums over the Fermi surface are at 300 K, without spin–orbit coupling. The plasma frequency is Drude's, unscreened. All electrons are taken to have one mean free path λ, which isn't calculated. Correlations that make electrons heavier are left out.", "These are the figures of the magnetic order that is given, and can change much with that order.", "The remaining notes are on the crystal's structure and ground state.", "r²SCAN can give a metal moments that are too large, or that the real one lacks, and can choose the wrong order."], "values": {"plasma_frequency_eV": 4.38, "rms_fermi_velocity_1e5_m_per_s": 3.71, "resistivity_times_mean_free_path_1e-16_ohm_m2": 11.4, "lowest_plasma_frequency_eV": 4.13, "highest_plasma_frequency_eV": 4.65, "resistivity_times_mean_free_path_along_best_axis_1e-16_ohm_m2": 9.64, "resistivity_times_mean_free_path_along_worst_axis_1e-16_ohm_m2": 13.2}, "structure": {"cell": {"a": 5.407, "b": 8.049, "c": 2.711}, "sites": [["V", "2a", 0, 0, 0], ["Mo", "2b", 0.5, 0, 0], ["Pt", "4f", 0.25, 0.25, 0.5]], "relaxed_in": "r²SCAN", "starting_structure": "a calculated one from the Alexandria database"}, "ground_state": {"method": "r²SCAN", "program": "dft", "energy_above_hull_meV_per_atom": 46, "magnetic_order": "antiferromagnetic"}, "notes_on_the_results": {"notes": ["The plasma frequency is 4.65 eV along b, 4.33 along a and 4.13 along c, with a root mean square of 4.38. On their own k-mesh, these sums have 0.79 states per eV and atom at the Fermi level.", "The resistivity times λ is 9.64 × 10⁻¹⁶ Ω m² along a, 11.9 along b and 13.2 along c, with a harmonic mean of 11.4."]}, "run_times": {"this_property": ["r²SCAN single point with band energies, 11 runs (8 atoms, 9×9×9 k-mesh, spin-polarised): from 11 s (bands at 102 k-points) to 50 s (bands at 320 k-points) on 16 vCPUs, summing to 4.0 min.", "BoltzTraP2, band interpolation and Boltzmann transport, 4 runs (8 atoms, 22 bands): from 14 s (280 irreducible k-points) to 35 s (1,963 irreducible k-points) on 4 vCPUs (Intel Xeon), summing to 87 s.", "Together these used 70 vCPU-minutes."]}}